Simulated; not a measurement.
{"formula": "Ba2GdUO6", "space_group": "C2/m", "property": "band gap", "method": {"name": "HSE06, without phonons or spin–orbit coupling", "program": "dft", "known_error": "We have no test on such magnets, and in our tests on four magnetic dioxides of actinides HSE06 missed the measured gap by 0.3 eV on average."}, "notes": ["The least direct gap is taken within one spin.", "HSE06's band edges were sought on its k-mesh, at points where the ground state's bands lie at or near their edges, and where its own levels pointed to a narrower gap. So a place that symmetry doesn't fix is usually taken from those bands, and is only rough.", "Spin–orbit coupling, which is left out, splits a partly filled f shell, and may change this gap markedly.", "Coordinates of k are in the reciprocal axes of the conventional cell.", "The remaining notes are on the crystal's structure and ground state.", "The ground state's moments on uranium are the spins alone, without the orbital moments that spin–orbit coupling brings. The real moments on uranium, and their order, may be quite different, or they may vanish.", "r²SCAN+U can choose the wrong magnetic order, or give one to a crystal that really has none."], "caution": "The crystal's structure or ground state is in some doubt; see the notes after the results.", "structure": {"cell": {"a": 10.7, "b": 6.183, "c": 6.235, "beta": 125.51}, "sites": [["Ba", "4i", 0.2497, 0, 0.7416], ["Gd", "2a", 0, 0, 0], ["U", "2d", 0, 0.5, 0.5], ["O", "4i", 0.2586, 0, 0.1803], ["O", "8j", 0.0433, 0.2567, 0.3018]], "relaxed_in": "r²SCAN+U (U = 1 eV on uranium)", "starting_structure": "a calculated one from the Open Quantum Materials Database"}, "values": {"band_gap_eV": 3.85, "gap_type": "indirect, but nearly direct", "valence_top_at": "near k = (0, 0.38, 0.5)", "conduction_bottom_at": "zone-boundary point k = (0, 0, 0.5)", "least_direct_gap_eV": 3.86, "least_direct_gap_at": "zone-boundary point k = (0, 0, 0.5)", "band_gap_with_spin_orbit_eV": null, "sizes_of_the_largest_moments_within_atomic_spheres_μB": {"Gd": 6.86, "U": 0.88}}, "ground_state": {"method": "r²SCAN+U", "program": "dft", "energy_above_hull_meV_per_atom": 0, "band_gap_eV": 2.66, "band_gap_with_spin_orbit_eV": 2.45, "magnetic_order": "ferromagnetic", "kind_of_order_is_decided_in_this_method": false}, "notes_on_the_results": {"notes": ["Both edges belong to the majority spin.", "HSE06 with spin–orbit coupling isn't set up here for magnets. The change that the coupling makes in r²SCAN+U would leave a gap of 3.64 eV, but what it does to this partly filled shell there needn't hold in HSE06.", "The remaining notes are on the crystal's structure and ground state.", "The crystal's relaxation began in space group P-1 with 10 atoms in the primitive cell, and ended within 0.03 Å of the higher symmetry of space group C2/m.", "Learned potentials relaxed some other structures of this formula and put them higher, and DFT didn't calculate them, so one may still be lower.", "The magnetic order is undecided, since the lowest states are too close to rank with confidence.", "The gap depends on the order: in r²SCAN+U and on the same k-points, another state, with opposed spins and no net moment, has a gap that is 0.12 eV wider."]}, "run_times": {"this_property": ["HSE06 single point with band energies, 2 runs (10 atoms, 48 k-points, bands at 5 k-points, spin-polarised): 1.9 to 3.7 min each on 16 vCPUs.", "PBEsol+U single point, 2 runs (10 atoms, 16 k-points, spin-polarised): 12 to 17 s each on 4 vCPUs (Intel Xeon).", "PBEsol+U search for the lowest filling of the orbitals (10 atoms, 16 k-points, spin-polarised, light settings): 63 s on 4 vCPUs (Intel Xeon).", "Together these used 96 vCPU-minutes."]}}